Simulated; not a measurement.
{"formula": "SnTaS4", "space_group": "C2/m", "property": "optical response and colour of a metal", "method": {"name": "r²SCAN+rVV10", "program": "dft", "known_error": "In our tests on 21 metals, its reflectance near 633 nm missed the measured one by 4 percentage points in the median, but by 19 to 28 in copper, TiN and AuAl₂, and in an earlier test by 38 in VN."}, "notes": ["The spectrum is that of independent particles, without local fields or spin–orbit coupling. The free electrons' damping isn't calculated, but taken as 0.1 eV. The transitions between bands are smeared by 0.1 eV, and their lifetimes, which would smooth peaks and dips, are left out.", "A reflectance is a flat surface's at normal incidence, and the colour is that of its mirror reflection in daylight. They and ε are means over polarisations. The film is free-standing and has that mean ε, and the sunlight is AM1.5G. The sphere is far smaller than the wavelength, and a value for a range is a mean over photon energy.", "Local fields would change ε most for light polarised perpendicular to its layers.", "The lowest plasmon is taken as the first energy at which ε₁ rises through zero with an ε₂ under 2, or under 5 if that zero is sharp. The strongest peak of energy loss can lie far higher. Over 8 eV ε₁ often grazes zero, so the plasmon can be many eV wide, and another zero could have counted. Its energy hasn't been tested against measurement."], "values": {"unscreened_plasma_energy_of_free_electrons_eV": 3.03, "least_unscreened_plasma_energy_over_polarisations_eV": 0.96, "polarisation_of_plasmon_and_onset": "in the direction in which the crystal conducts best", "lowest_plasmon_eV": 19.61, "interband_onset_eV": null, "reflectance_percent": {"450 nm": 31, "550 nm": 32, "633 nm": 35, "650 nm": 35}, "permittivity_at_633_nm": {"ε1": 4.5, "ε2": 6.8}, "interband_ε2": {"0.5 eV": 5.7, "0.75 eV": 2.6, "1 eV": 4.5, "1.25 eV": 10, "1.5 eV": 8.9, "2 eV": 6.7, "3 eV": 6.5, "5 eV": 5.9}, "colour_CIELAB": {"L*": 64, "a*": 1, "b*": 1, "C*": 2}, "sunlight_absorbed_by_an_opaque_piece_percent": 64, "daylight_through_a_10_nm_film_percent": 51, "width_of_hyperbolic_range_eV": 0.45, "absorption_of_a_small_sphere_in_water_um2_per_um3": {"400 to 700 nm": 16, "700 to 1350 nm": 5.7}, "mean_interband_ε2_from_800_to_2500_nm": 6.3}, "structure": {"cell": {"a": 13.162, "b": 3.541, "c": 6.467, "beta": 118.77}, "sites": [["Sn", "2a", 0, 0, 0], ["Ta", "2d", 0, 0.5, 0.5], ["S", "4i", 0.1228, 0, 0.7772], ["S", "4i", 0.3769, 0, 0.688]], "relaxed_in": "r²SCAN+rVV10", "starting_structure": "a calculated one from the Open Quantum Materials Database"}, "ground_state": {"method": "r²SCAN+rVV10", "program": "dft", "energy_above_hull_meV_per_atom": 57, "magnetic_order": "none"}, "notes_on_the_results": {"notes": ["The free electrons' plasma energy is 3.03 eV (3.7 along c, 3.6 along b and 1.0 perpendicular to the bc plane). The plasmon is given for light polarised in the direction in which the crystal conducts best. That polarisation's ε₁ first rises through zero at 0.83 eV, but with an ε₂ of 6.5 that is too damped to count as a plasmon. The lowest zero that is sharp, or has little loss, is the plasmon at 19.61 eV.", "Up to 8 eV, the mean ε₂ of the transitions between bands has local peaks of 10 at 1.3 eV and 11 at 5.7 eV. For light polarised in the direction in which the crystal conducts best, the ε₂ of the transitions between bands is already over 1 at 0.3 eV, the lowest energy that is looked at, so no onset is given. A clear window, in which it stays under 1 just above the plasmon, is looked for only where the plasmon lies under 5 eV.", "At 633 nm, by axis, ε is −1.5 + 9.2i along c, 6.4 + 8.9i along b and 8.6 + 2.2i perpendicular to the bc plane. Depending on the polarisation, the reflectance runs from 25 to 45%, a contrast of 20 points.", "Between 0.5 and 5 eV, a small sphere of it in water absorbs with its most prominent peak at 3.16 eV, where its cross-section for each volume is 29 μm² per μm³ and ε is 0.56 + 5.3i for the polarisation that absorbs most. The sphere's plasmon needs ε₁ near −3.5 and a small ε₂.", "From 0.37 eV to 0.82 eV the crystal is hyperbolic: ε₁ is negative for one polarisation and positive for another, and in both larger in size than ε₂. The loss matters least at 0.43 eV, where ε is −48 + 21i along b and 3.5 + 1.4i perpendicular to the bc plane. Its lower end is set by the positive ε₁, and just beyond it ε is 1.7 + 2.1i perpendicular to the bc plane. Its upper end is set by the negative ε₁, and just beyond it ε is −5.8 + 5.9i along b."]}, "run_times": {"this_property": ["r²SCAN+rVV10 single point with independent-particle optics (6 atoms, 480 k-points, 240-point k-mesh for the optics, 70 bands, k·p interpolation between the k-points): 63 s on 4 vCPUs (Intel Xeon)."]}}